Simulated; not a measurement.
{"material": "amorphous SiO₂/largely crystalline HfO₂ with an oxide layer of 50% La and 50% Ta", "family": "dipole layers between amorphous silica and largely crystalline hafnia", "design": {"dopant": "La", "codopant": "Ta", "share": 50}, "added_cations_1e14_per_cm2": {"La": 3.63, "Ta": 3.63}, "method": "Learned potentials made this structure. NEP89 quenched the two films, and PET-MAD relaxed them, and then, with every mass set to 25 u, melted the middle of the stack at 5000 K, held it at 3200 K for 4.5 ps, cooled it to 1400 K in 9 ps and then to 100 K, and relaxed it. r²SCAN at 500 eV (PAW, Γ point, dipole correction) then relaxed it for up to 12 steps, towards 0.12 eV/Å. Atoms tagged 0 stayed where the potentials put them, and those tagged 2 moved as one body. The undoped stacks' and crystalline oxides' values were calculated beforehand in the DFT code, with the same PAW files. A threshold shift is the vacuum step of a blank, which is the same stack with a layer of HfO₂, less this stack's.", "check_against_measurements": "This method missed its check: for six elements, differences between mean shifts were 0.32 V off, where 0.25 was allowed and predicting no change gives 0.44. That supports a large change's direction, and not its size. The other quantities are unchecked.", "limits": "There is no silicon channel, gate metal or fixed charge, and the layer was put at the interface by hand. The potentials have no explicit long-range electrostatics. PET-MAD's energies favour large dipoles more than r²SCAN's do, so it probably exaggerates differences between layers. The slab's free faces can set its gap. The melt's height is fixed by an assumed volume for each oxide, which the added thickness mostly repeats.", "note": "This is one small glass. Its step scatters from glass to glass by 0.6 to 1.2 V, depending on the layer, so only the mean of many is a prediction. A state's shares are as the DFT code divides it among the atoms, and another division would give other shares.", "zero_of_the_shifts": "The blank only adds HfO₂ to HfO₂, which should shift nothing, yet its vacuum step lies 0.26 ± 0.05 V from that of the stack with no layer, for an unknown cause. So the zero of these shifts is unsure by about that much, and those from the blank were mostly more negative than the measured ones.", "threshold_shift_of_all_cells_V": {"mean": -0.384, "standard_error": 0.066, "cells": 128, "mean_from_the_stack_with_no_layer": -0.119}, "r2SCAN": {"vacuum_step_hafnia_less_silica_eV": -2.005, "slab_gap_eV": 3.841, "highest_filled_state_shares": {"Si": 0.04, "O": 0.93, "Hf": 0.0, "La": 0.03, "Ta": 0.0}, "lowest_empty_state_shares": {"Si": 0.0, "O": 0.4, "Hf": 0.56, "La": 0.02, "Ta": 0.01}, "threshold_shift_V": 1.153, "largest_force_left_eV_per_angstrom": 0.424, "dopants": {"La": {"effective_coordination_number": 5.41, "oxygen_bond_angstrom": 2.408, "share_of_its_oxygens_on_Si": 0.48, "share_of_its_oxygens_on_Hf": 0.48}, "Ta": {"effective_coordination_number": 5.09, "oxygen_bond_angstrom": 1.942, "share_of_its_oxygens_on_Si": 0.17, "share_of_its_oxygens_on_Hf": 0.61}}, "Si_O_Si_bridges": 41, "oxygens_on_one_Si": 14, "O_O_bonds": 0}, "structure_from_the_learned_potentials": {"cell_angstrom": [10.5, 10.5, 30.0], "elements": "Si O Si O O O O O O Si O O O O Si Si O Si O Si O O O O Si O Si Si O O Si O O Si Si Si O O O Si O Si O O O Si Si Si Si O O O O O O O O O O O Si Si O O Si O O Si O O O O O O O Hf Hf O O Hf O O O Hf O O Hf O Hf O O Hf O Hf O O Hf Hf O O Hf O O Hf O O O O Hf Hf Hf O O O O O Hf O Hf O O O O O O O O Hf Hf O O O Hf Hf Hf O O O O O O Hf Hf O O La O O Ta Ta La O O O O O O O O La La Ta O O Ta O O O", "tags": "000101000011010100011110011110011111011001010010000110010001110111100011112121111121212121212111112212112121222211122122222112111221221212221222111111111111111111111111", "positions_angstrom": [[9.522, 5.212, 6.605], [1.116, 10.161, 7.816], [8.882, 2.516, 6.598], [2.422, 1.349, 13.51], [2.77, 6.05, 5.772], [8.602, 8.183, 14.82], [8.828, 3.955, 5.821], [6.67, 3.954, 9.171], [2.35, 8.626, 5.89], [1.227, 9.735, 6.226], [0.159, 5.322, 12.238], [8.537, 7.082, 12.459], [7.623, 1.512, 6.331], [4.285, 8.391, 10.116], [9.323, 7.994, 6.545], [3.236, 4.482, 9.385], [2.025, 3.406, 5.51], [4.542, 7.228, 9.056], [2.175, 1.933, 7.561], [3.548, 9.711, 10.684], [8.463, 0.511, 11.155], [0.722, 1.63, 9.751], [0.713, 2.992, 12.127], [5.944, 7.46, 8.237], [6.15, 8.318, 6.857], [4.795, 10.263, 11.592], [10.118, 6.832, 12.165], [9.643, 8.088, 9.574], [2.966, 0.25, 9.576], [8.635, 5.38, 7.973], [1.447, 2.0, 6.104], [6.16, 0.79, 13.443], [6.286, 2.175, 11.055], [5.394, 9.925, 13.056], [7.611, 7.614, 13.678], [0.364, 4.207, 11.038], [1.71, 0.561, 5.383], [4.196, 3.198, 9.742], [4.334, 7.801, 18.214], [3.375, 7.465, 6.341], [9.518, 6.581, 5.762], [6.268, 2.244, 12.678], [7.717, 8.217, 6.437], [4.212, 5.775, 9.737], [3.365, 7.484, 7.966], [2.111, 4.739, 6.486], [5.944, 7.91, 17.812], [8.258, 4.146, 8.948], [6.875, 0.624, 7.497], [3.033, 4.495, 7.782], [9.944, 7.774, 8.051], [3.358, 6.912, 12.444], [9.405, 4.207, 10.222], [5.924, 9.937, 6.949], [8.842, 2.826, 8.196], [10.135, 9.626, 9.853], [4.935, 7.755, 5.886], [0.576, 4.932, 6.985], [10.242, 9.147, 5.856], [2.317, 9.425, 11.716], [8.485, 10.091, 9.887], [5.737, 2.673, 9.625], [5.98, 1.523, 8.49], [10.382, 7.108, 10.578], [6.702, 5.731, 15.808], [6.845, 6.253, 14.217], [8.086, 8.46, 9.944], [1.67, 0.915, 8.713], [10.326, 1.927, 6.226], [8.086, 10.448, 8.342], [1.781, 4.465, 10.183], [1.823, 1.937, 15.854], [8.815, 9.098, 20.13], [6.234, 7.154, 16.453], [1.386, 4.791, 24.613], [8.0, 0.578, 17.573], [8.391, 6.236, 23.083], [5.119, 8.996, 20.466], [8.102, 5.173, 16.384], [10.457, 8.627, 19.045], [0.613, 8.02, 16.974], [1.506, 3.823, 20.42], [6.634, 2.401, 22.607], [10.156, 2.388, 20.366], [1.379, 2.348, 24.55], [10.217, 1.235, 13.855], [3.135, 3.644, 24.189], [2.252, 5.731, 17.992], [6.636, 3.651, 24.193], [2.541, 4.116, 14.475], [4.889, 10.042, 24.609], [3.261, 2.744, 20.558], [10.133, 7.643, 22.592], [3.498, 7.788, 20.494], [8.422, 1.293, 21.018], [1.287, 1.313, 20.819], [2.411, 8.217, 13.424], [7.141, 8.265, 20.675], [6.639, 10.37, 22.796], [8.392, 10.048, 24.607], [6.615, 2.147, 20.519], [3.139, 5.115, 22.797], [10.165, 6.725, 19.16], [6.433, 5.252, 20.112], [10.136, 10.37, 22.786], [9.249, 1.771, 18.601], [3.134, 2.394, 22.601], [3.008, 9.701, 16.781], [4.889, 0.985, 23.087], [10.139, 8.897, 24.175], [1.387, 0.982, 23.074], [10.128, 2.397, 22.596], [6.713, 7.162, 19.027], [7.728, 2.726, 13.341], [7.935, 6.404, 20.993], [8.387, 2.355, 24.559], [4.889, 6.233, 23.086], [10.109, 4.124, 18.871], [3.14, 8.896, 24.179], [6.649, 7.649, 22.601], [3.143, 7.642, 22.597], [3.141, 10.366, 22.789], [4.883, 4.794, 24.617], [5.387, 4.784, 15.704], [5.099, 3.706, 20.554], [1.388, 7.6, 24.545], [4.752, 1.2, 20.923], [2.583, 7.699, 16.991], [8.261, 3.842, 17.91], [8.399, 7.605, 24.558], [6.638, 5.121, 22.804], [4.064, 9.668, 14.033], [8.387, 0.989, 23.081], [1.388, 6.228, 23.079], [10.054, 9.214, 15.643], [4.882, 2.351, 24.563], [2.976, 7.175, 15.187], [4.894, 7.601, 24.556], [8.388, 4.799, 24.614], [10.138, 5.115, 22.793], [6.463, 1.384, 18.684], [6.644, 8.898, 24.185], [10.134, 3.645, 24.185], [1.39, 10.042, 24.6], [9.505, 9.691, 17.604], [4.455, 5.342, 13.492], [6.455, 9.455, 17.742], [0.454, 7.784, 13.16], [2.947, 0.456, 15.257], [8.823, 2.133, 14.734], [0.372, 0.534, 11.672], [6.426, 4.584, 18.263], [7.86, 2.426, 16.491], [2.019, 8.71, 19.358], [1.337, 9.681, 14.81], [6.426, 8.655, 13.213], [7.866, 3.719, 20.129], [4.384, 1.33, 16.1], [8.662, 0.321, 15.594], [4.388, 0.125, 18.56], [3.691, 3.502, 16.674], [1.298, 2.806, 14.063], [10.143, 3.434, 15.031], [4.85, 6.341, 20.932], [1.016, 5.422, 19.374], [1.797, 6.4, 20.831], [5.136, 3.264, 13.093], [3.375, 2.261, 18.658]]}, "structure_after_r2SCAN": {"cell_angstrom": [10.5, 10.5, 30.0], "elements": "Si O Si O O O O O O Si O O O O Si Si O Si O Si O O O O Si O Si Si O O Si O O Si Si Si O O O Si O Si O O O Si Si Si Si O O O O O O O O O O O Si Si O O Si O O Si O O O O O O O Hf Hf O O Hf O O O Hf O O Hf O Hf O O Hf O Hf O O Hf Hf O O Hf O O Hf O O O O Hf Hf Hf O O O O O Hf O Hf O O O O O O O O Hf Hf O O O Hf Hf Hf O O O O O O Hf Hf O O La O O Ta Ta La O O O O O O O O La La Ta O O Ta O O O", "tags": "000101000011010100011110011110011111011001010010000110010001110111100011112121111121212121212111112212112121222211122122222112111221221212221222111111111111111111111111", "positions_angstrom": [[9.522, 5.212, 6.605], [1.116, 10.161, 7.816], [8.882, 2.516, 6.598], [2.211, 1.622, 13.394], [2.77, 6.05, 5.772], [8.547, 8.642, 14.61], [8.828, 3.955, 5.821], [6.67, 3.954, 9.171], [2.35, 8.626, 5.89], [1.227, 9.735, 6.226], [0.071, 5.365, 12.262], [8.474, 7.206, 12.418], [7.623, 1.512, 6.331], [4.266, 8.39, 10.128], [9.323, 7.994, 6.545], [3.203, 4.487, 9.386], [2.025, 3.406, 5.51], [4.542, 7.228, 9.056], [2.175, 1.933, 7.561], [3.524, 9.753, 10.614], [8.403, 0.493, 11.165], [0.747, 1.599, 9.792], [0.483, 3.022, 12.098], [5.944, 7.46, 8.237], [6.15, 8.318, 6.857], [4.737, 10.381, 11.503], [10.047, 6.887, 12.125], [9.62, 8.091, 9.562], [3.019, 0.254, 9.459], [8.635, 5.38, 7.973], [1.447, 2.0, 6.104], [6.005, 0.98, 13.418], [6.244, 2.214, 11.019], [5.29, 10.105, 12.987], [7.572, 7.907, 13.568], [0.295, 4.267, 11.031], [1.71, 0.561, 5.383], [4.167, 3.203, 9.709], [3.949, 8.298, 18.084], [3.375, 7.465, 6.341], [9.518, 6.581, 5.762], [6.063, 2.395, 12.607], [7.717, 8.217, 6.437], [4.198, 5.778, 9.761], [3.365, 7.484, 7.966], [2.111, 4.739, 6.486], [5.54, 8.4, 17.638], [8.258, 4.146, 8.948], [6.875, 0.624, 7.497], [3.033, 4.495, 7.782], [9.944, 7.774, 8.051], [3.218, 7.02, 12.449], [9.356, 4.245, 10.222], [5.924, 9.937, 6.949], [8.842, 2.826, 8.196], [10.114, 9.619, 9.889], [4.935, 7.755, 5.886], [0.576, 4.932, 6.985], [10.242, 9.147, 5.856], [2.274, 9.54, 11.643], [8.465, 10.084, 9.889], [5.708, 2.69, 9.583], [5.98, 1.523, 8.49], [10.318, 7.049, 10.528], [6.461, 6.164, 15.744], [6.766, 6.608, 14.172], [8.059, 8.46, 9.917], [1.67, 0.915, 8.713], [10.326, 1.927, 6.226], [8.086, 10.448, 8.342], [1.753, 4.49, 10.214], [1.601, 2.218, 15.721], [8.246, 9.852, 19.556], [5.863, 7.57, 16.322], [0.974, 5.504, 24.491], [7.699, 0.998, 17.572], [7.98, 6.949, 22.961], [4.732, 9.615, 20.299], [7.844, 5.666, 16.401], [10.159, 9.3, 18.77], [0.251, 8.597, 16.852], [1.128, 4.476, 20.336], [6.223, 3.113, 22.485], [9.76, 3.045, 20.269], [0.968, 3.06, 24.429], [9.883, 1.239, 14.065], [2.723, 4.356, 24.068], [1.838, 6.339, 17.953], [6.224, 4.363, 24.072], [2.361, 4.404, 14.312], [4.478, 10.755, 24.488], [2.846, 3.354, 20.408], [9.721, 8.356, 22.47], [3.095, 8.408, 20.382], [8.0, 1.948, 20.924], [0.906, 1.973, 20.722], [2.28, 8.38, 13.39], [6.744, 8.898, 20.457], [6.228, 11.083, 22.675], [7.98, 10.761, 24.486], [6.19, 2.768, 20.407], [2.728, 5.827, 22.676], [9.79, 7.411, 19.056], [6.019, 5.857, 19.986], [9.724, 11.082, 22.664], [8.873, 2.39, 18.561], [2.722, 3.106, 22.48], [2.733, 10.168, 16.67], [4.478, 1.698, 22.966], [9.727, 9.61, 24.054], [0.975, 1.694, 22.953], [9.716, 3.11, 22.474], [6.294, 7.696, 18.889], [7.452, 3.024, 13.287], [7.534, 7.084, 20.868], [7.976, 3.068, 24.437], [4.478, 6.946, 22.964], [9.684, 4.756, 18.836], [2.729, 9.608, 24.058], [6.238, 8.361, 22.479], [2.731, 8.354, 22.475], [2.729, 11.079, 22.667], [4.472, 5.507, 24.496], [5.232, 5.129, 15.503], [4.666, 4.34, 20.422], [0.977, 8.313, 24.423], [4.339, 1.839, 20.807], [2.209, 8.184, 16.877], [7.874, 4.31, 17.876], [7.987, 8.317, 24.436], [6.226, 5.834, 22.682], [3.96, 9.896, 13.974], [7.975, 1.702, 22.959], [0.976, 6.941, 22.957], [9.824, 9.907, 15.408], [4.47, 3.064, 24.442], [2.726, 7.484, 15.198], [4.482, 8.314, 24.434], [7.977, 5.511, 24.493], [9.726, 5.828, 22.672], [6.134, 1.923, 18.6], [6.232, 9.611, 24.064], [9.723, 4.357, 24.064], [0.978, 10.755, 24.478], [9.551, 10.608, 17.363], [4.55, 5.532, 13.191], [6.065, 9.939, 17.574], [0.383, 7.902, 13.032], [2.815, 0.766, 15.07], [8.475, 2.4, 14.72], [0.286, 0.586, 11.743], [6.004, 5.077, 18.15], [7.606, 2.865, 16.417], [1.664, 9.378, 19.234], [1.231, 9.938, 14.603], [6.347, 8.867, 13.06], [7.449, 4.354, 20.059], [4.174, 1.756, 15.945], [8.033, 0.651, 15.554], [4.036, 0.672, 18.424], [3.496, 3.917, 16.501], [1.101, 3.111, 14.023], [9.886, 3.653, 14.849], [4.444, 6.984, 20.818], [0.586, 6.071, 19.305], [1.38, 7.074, 20.743], [4.832, 3.351, 12.897], [3.012, 2.826, 18.514]]}, "run_times": ["melt and quench of 2 cells with the learned potential PET-MAD, 64 runs (168 atoms): 2,310 to 6,753 s each on 4 vCPUs (AMD EPYC, Intel Xeon).", "r²SCAN relaxation, 128 runs (168 atoms): 128 to 709 s each on 16 vCPUs (AMD EPYC, Intel Xeon).", "HSE06 single point, 4 runs (168 atoms): 451 to 754 s each on 16 vCPUs (AMD EPYC)."]}